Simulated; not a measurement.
{"material": "amorphous Tm₀.₈Ta₀.₂O₁.₇ on 4H-SiC", "family": "amorphous insulators on GaN and silicon carbide", "design": {"channel": "4H-SiC", "host": "Tm", "guest": "Ta", "share": 0.2, "nitrogen": 0}, "what": "one periodic stack of amorphous Tm₀.₈Ta₀.₂O₁.₇ and 4H-SiC(0001), with two interfaces", "formula": "Ta7Tm27C120H24O70Si120", "method": "Quenched from the melt with the learned potential PET-MAD, and partly relaxed in r²SCAN (our DFT code) with the channel's inner planes held. The barriers use this stack's line-up, HSE06 edges for the channel, and dielectric-dependent PBE0 edges for the vibrating glass. The channel is two mirrored halves, whose backs are capped with hydrogen and face each other across a gap.", "check_against_measurements": {"summary": "Barriers for holes were compared with 18 photoemission values from three groups, mostly of simple oxides on GaN. A change of insulator within one group's values was 0.63 eV off, against 1.03 eV for predicting no change, but among the metal oxides alone it was hardly better than predicting no change. Barriers for electrons failed the same check (1.6 eV off, no better than no change), and oxynitrides, the interface's own dipole and the other properties are unchecked.", "properties": {"barrier for holes": {"bar": "missed, with an error in a change of 0.63 eV, where 0.5 was allowed and predicting no change gives 1.03", "least_change_taken_as_resolved": "0.65 eV"}}, "failed": {"barrier for electrons": "an error in a change of 1.63 eV, against a bar of 0.50 and 1.60 for predicting no change"}}, "known_limit": "Against 12 measured cases on GaN and SiC, ten of this method's conduction edges were within about 0.8 eV, as often high as low. MgO's was about 3 eV too low, and that of an oxide of Al and Ti 1.5 eV too high. So a change in the barrier for electrons between insulators was no better than predicting none. Where our DFT code holds a lanthanide's 4f shell in the core, it uses pslibrary's PAW files with an added f projector. That projector was set by agreement with VASP, so a repeat in VASP isn't wholly independent.", "caveats": ["The learned potential treated Tm as Lu. DFT has Tm with its 4f shell in the core, so the edges leave out any 4f levels.", "By our own rule, a cell is partly crystallised if its cations' strongest Bragg peak is over half a perfect crystal's. Glassy ones have 0.15 to 0.4 of it, and some lie between.", "The hybrid's gaps of these glasses can miss those of real films by about 2 eV either way. Silica's is 9.9 eV against a measured 8.9 (Afanas'ev and Stesmans, 2000), and MgO's barriers on GaN are 2.3 eV for holes and 0.1 for electrons, against a measured 1.2 and 2.8 (Supardan and colleagues, 2019)."], "quench_ps": 13.8, "partly_crystallised": false, "strongest_bragg_peak_of_the_cations": 0.303, "barriers_ev": {"electrons": 0.219, "holes": 2.494}, "r2scan_gap_at_one_k_point_ev": 2.404, "largest_force_left_ev_angstrom": 0.033, "structure_from_learned_potential": {"lattice_angstrom": [[9.228, 5.328, 0.0], [-9.228, 5.328, 0.0], [0.0, 0.0, 44.05]], "sites_fractional": [["Si", 0.9997, 0.5033, 0.6202], ["Si", 0.1607, 0.8305, 0.6222], ["Si", 0.0007, 0.0041, 0.6232], ["Si", 0.1659, 0.3381, 0.6214], ["Si", 0.3318, 0.6676, 0.6237], ["Si", 0.3336, 0.1672, 0.6219], ["Si", 0.4984, 0.4979, 0.6214], ["Si", 0.6614, 0.8309, 0.6238], ["Si", 0.4999, 0.002, 0.6239], ["Si", 0.6694, 0.3387, 0.6214], ["Si", 0.833, 0.6715, 0.6212], ["Si", 0.8335, 0.1743, 0.6228], ["C", 0.1671, 0.6681, 0.6077], ["C", 0.3317, 0.9993, 0.6085], ["C", 0.1669, 0.1687, 0.6081], ["C", 0.3339, 0.5027, 0.6076], ["C", 0.4992, 0.8351, 0.6089], ["C", 0.5, 0.3326, 0.6075], ["C", 0.6649, 0.6681, 0.608], ["C", 0.8308, 0.0022, 0.6102], ["C", 0.6663, 0.1692, 0.6084], ["C", 0.8333, 0.5052, 0.607], ["C", 0.9982, 0.8373, 0.6077], ["C", 0.9981, 0.335, 0.6071], ["Si", 0.1673, 0.6671, 0.565], ["Si", 0.3331, 0.9997, 0.5655], ["Si", 0.1667, 0.1667, 0.5652], ["Si", 0.3335, 0.5008, 0.5651], ["Si", 0.4998, 0.8336, 0.5657], ["Si", 0.4998, 0.3329, 0.5648], ["Si", 0.6662, 0.6672, 0.565], ["Si", 0.8325, 0.0004, 0.5659], ["Si", 0.6664, 0.1667, 0.5653], ["Si", 0.8332, 0.5011, 0.5645], ["Si", 0.9998, 0.8343, 0.565], ["Si", 0.9994, 0.3332, 0.5646], ["C", 0.1667, 0.5, 0.5508], ["C", 0.3333, 0.8333, 0.5508], ["C", 0.1667, 1.0, 0.5508], ["C", 0.3333, 0.3333, 0.5508], ["C", 0.5, 0.6667, 0.5508], ["C", 0.5, 0.1667, 0.5508], ["C", 0.6667, 0.5, 0.5508], ["C", 0.8333, 0.8333, 0.5508], ["C", 0.6667, 1.0, 0.5508], ["C", 0.8333, 0.3333, 0.5508], ["C", 0.0, 0.6667, 0.5508], ["C", 0.0, 0.1667, 0.5508], ["Si", 0.1667, 0.5, 0.5078], ["Si", 0.3333, 0.8333, 0.5078], ["Si", 0.1667, 1.0, 0.5078], ["Si", 0.3333, 0.3333, 0.5078], ["Si", 0.5, 0.6667, 0.5078], ["Si", 0.5, 0.1667, 0.5078], ["Si", 0.6667, 0.5, 0.5078], ["Si", 0.8333, 0.8333, 0.5078], ["Si", 0.6667, 1.0, 0.5078], ["Si", 0.8333, 0.3333, 0.5078], ["Si", 0.0, 0.6667, 0.5078], ["Si", 0.0, 0.1667, 0.5078], ["C", 0.1667, 0.6667, 0.4935], ["C", 0.3333, 0.0, 0.4935], ["C", 0.1667, 0.1667, 0.4935], ["C", 0.3333, 0.5, 0.4935], ["C", 0.5, 0.8333, 0.4935], ["C", 0.5, 0.3333, 0.4935], ["C", 0.6667, 0.6667, 0.4935], ["C", 0.8333, 0.0, 0.4935], ["C", 0.6667, 0.1667, 0.4935], ["C", 0.8333, 0.5, 0.4935], ["C", 0.0, 0.8333, 0.4935], ["C", 0.0, 0.3333, 0.4935], ["Si", 0.1667, 0.6667, 0.4506], ["Si", 0.3333, 0.0, 0.4506], ["Si", 0.1667, 0.1667, 0.4506], ["Si", 0.3333, 0.5, 0.4506], ["Si", 0.5, 0.8333, 0.4506], ["Si", 0.5, 0.3333, 0.4506], ["Si", 0.6667, 0.6667, 0.4506], ["Si", 0.8333, 0.0, 0.4506], ["Si", 0.6667, 0.1667, 0.4506], ["Si", 0.8333, 0.5, 0.4506], ["Si", 0.0, 0.8333, 0.4506], ["Si", 0.0, 0.3333, 0.4506], ["C", 1.0, 0.5, 0.4365], ["C", 0.1667, 0.8333, 0.4365], ["C", 0.0, 0.0, 0.4365], ["C", 0.1667, 0.3333, 0.4365], ["C", 0.3333, 0.6667, 0.4365], ["C", 0.3333, 0.1667, 0.4365], ["C", 0.5, 0.5, 0.4365], ["C", 0.6667, 0.8333, 0.4365], ["C", 0.5, 1.0, 0.4365], ["C", 0.6667, 0.3333, 0.4365], ["C", 0.8333, 0.6667, 0.4365], ["C", 0.8333, 0.1667, 0.4365], ["Si", 1.0, 0.5, 0.3935], ["Si", 0.1667, 0.8333, 0.3935], ["Si", 0.0, 0.0, 0.3935], ["Si", 0.1667, 0.3333, 0.3935], ["Si", 0.3333, 0.6667, 0.3935], ["Si", 0.3333, 0.1667, 0.3935], ["Si", 0.5, 0.5, 0.3935], ["Si", 0.6667, 0.8333, 0.3935], ["Si", 0.5, 1.0, 0.3935], ["Si", 0.6667, 0.3333, 0.3935], ["Si", 0.8333, 0.6667, 0.3935], ["Si", 0.8333, 0.1667, 0.3935], ["C", 0.1667, 0.6667, 0.3792], ["C", 0.3333, 0.0, 0.3792], ["C", 0.1667, 0.1667, 0.3792], ["C", 0.3333, 0.5, 0.3792], ["C", 0.5, 0.8333, 0.3792], ["C", 0.5, 0.3333, 0.3792], ["C", 0.6667, 0.6667, 0.3792], ["C", 0.8333, 0.0, 0.3792], ["C", 0.6667, 0.1667, 0.3792], ["C", 0.8333, 0.5, 0.3792], ["C", 0.0, 0.8333, 0.3792], ["C", 0.0, 0.3333, 0.3792], ["H", 0.1667, 0.6667, 0.3549], ["H", 0.3333, 0.0, 0.3549], ["H", 0.1667, 0.1667, 0.3549], ["H", 0.3333, 0.5, 0.3549], ["H", 0.5, 0.8333, 0.3549], ["H", 0.5, 0.3333, 0.3549], ["H", 0.6667, 0.6667, 0.3549], ["H", 0.8333, 0.0, 0.3549], ["H", 0.6667, 0.1667, 0.3549], ["H", 0.8333, 0.5, 0.3549], ["H", 0.0, 0.8333, 0.3549], ["H", 0.0, 0.3333, 0.3549], ["Si", 0.9988, 0.5063, 0.9995], ["Si", 0.1692, 0.8379, 0.999], ["Si", 0.0029, 0.0054, 0.0016], ["Si", 0.1639, 0.3338, 0.0009], ["Si", 0.3338, 0.6637, 0.9993], ["Si", 0.3362, 0.1701, 0.0], ["Si", 0.4965, 0.5009, 0.0011], ["Si", 0.6724, 0.8389, 0.9996], ["Si", 0.4998, 0.9996, 0.0005], ["Si", 0.6655, 0.3356, 0.0009], ["Si", 0.8298, 0.6681, 1.0], ["Si", 0.8266, 0.1679, 0.0007], ["C", 0.1684, 0.6698, 0.0132], ["C", 0.3336, 0.0013, 0.0143], ["C", 0.169, 0.1701, 0.0148], ["C", 0.3305, 0.4993, 0.015], ["C", 0.501, 0.8323, 0.0135], ["C", 0.5007, 0.3366, 0.0149], ["C", 0.6652, 0.669, 0.0142], ["C", 0.835, 0.0049, 0.0148], ["C", 0.6628, 0.1679, 0.0152], ["C", 0.8325, 0.503, 0.0143], ["C", 0.9999, 0.8343, 0.0136], ["C", 0.9967, 0.3362, 0.0137], ["Si", 0.1671, 0.6673, 0.0567], ["Si", 0.3332, 1.0, 0.0571], ["Si", 0.1673, 0.1674, 0.0574], ["Si", 0.3328, 0.5, 0.0575], ["Si", 0.5001, 0.8328, 0.0568], ["Si", 0.5001, 0.3337, 0.0574], ["Si", 0.6665, 0.6672, 0.0572], ["Si", 0.8335, 0.0009, 0.0574], ["Si", 0.6658, 0.1668, 0.0576], ["Si", 0.8333, 0.5006, 0.0572], ["Si", 0.0002, 0.8332, 0.0569], ["Si", 0.9993, 0.334, 0.0569], ["C", 0.1667, 0.5, 0.0713], ["C", 0.3333, 0.8333, 0.0713], ["C", 0.1667, 1.0, 0.0713], ["C", 0.3333, 0.3333, 0.0713], ["C", 0.5, 0.6667, 0.0713], ["C", 0.5, 0.1667, 0.0713], ["C", 0.6667, 0.5, 0.0713], ["C", 0.8333, 0.8333, 0.0713], ["C", 0.6667, 1.0, 0.0713], ["C", 0.8333, 0.3333, 0.0713], ["C", 0.0, 0.6667, 0.0713], ["C", 0.0, 0.1667, 0.0713], ["Si", 0.1667, 0.5, 0.1143], ["Si", 0.3333, 0.8333, 0.1143], ["Si", 0.1667, 1.0, 0.1143], ["Si", 0.3333, 0.3333, 0.1143], ["Si", 0.5, 0.6667, 0.1143], ["Si", 0.5, 0.1667, 0.1143], ["Si", 0.6667, 0.5, 0.1143], ["Si", 0.8333, 0.8333, 0.1143], ["Si", 0.6667, 1.0, 0.1143], ["Si", 0.8333, 0.3333, 0.1143], ["Si", 0.0, 0.6667, 0.1143], ["Si", 0.0, 0.1667, 0.1143], ["C", 0.1667, 0.6667, 0.1286], ["C", 0.3333, 0.0, 0.1286], ["C", 0.1667, 0.1667, 0.1286], ["C", 0.3333, 0.5, 0.1286], ["C", 0.5, 0.8333, 0.1286], ["C", 0.5, 0.3333, 0.1286], ["C", 0.6667, 0.6667, 0.1286], ["C", 0.8333, 0.0, 0.1286], ["C", 0.6667, 0.1667, 0.1286], ["C", 0.8333, 0.5, 0.1286], ["C", 0.0, 0.8333, 0.1286], ["C", 0.0, 0.3333, 0.1286], ["Si", 0.1667, 0.6667, 0.1715], ["Si", 0.3333, 0.0, 0.1715], ["Si", 0.1667, 0.1667, 0.1715], ["Si", 0.3333, 0.5, 0.1715], ["Si", 0.5, 0.8333, 0.1715], ["Si", 0.5, 0.3333, 0.1715], ["Si", 0.6667, 0.6667, 0.1715], ["Si", 0.8333, 0.0, 0.1715], ["Si", 0.6667, 0.1667, 0.1715], ["Si", 0.8333, 0.5, 0.1715], ["Si", 0.0, 0.8333, 0.1715], ["Si", 0.0, 0.3333, 0.1715], ["C", 1.0, 0.5, 0.1856], ["C", 0.1667, 0.8333, 0.1856], ["C", 0.0, 0.0, 0.1856], ["C", 0.1667, 0.3333, 0.1856], ["C", 0.3333, 0.6667, 0.1856], ["C", 0.3333, 0.1667, 0.1856], ["C", 0.5, 0.5, 0.1856], ["C", 0.6667, 0.8333, 0.1856], ["C", 0.5, 1.0, 0.1856], ["C", 0.6667, 0.3333, 0.1856], ["C", 0.8333, 0.6667, 0.1856], ["C", 0.8333, 0.1667, 0.1856], ["Si", 1.0, 0.5, 0.2286], ["Si", 0.1667, 0.8333, 0.2286], ["Si", 0.0, 0.0, 0.2286], ["Si", 0.1667, 0.3333, 0.2286], ["Si", 0.3333, 0.6667, 0.2286], ["Si", 0.3333, 0.1667, 0.2286], ["Si", 0.5, 0.5, 0.2286], ["Si", 0.6667, 0.8333, 0.2286], ["Si", 0.5, 1.0, 0.2286], ["Si", 0.6667, 0.3333, 0.2286], ["Si", 0.8333, 0.6667, 0.2286], ["Si", 0.8333, 0.1667, 0.2286], ["C", 0.1667, 0.6667, 0.243], ["C", 0.3333, 0.0, 0.243], ["C", 0.1667, 0.1667, 0.243], ["C", 0.3333, 0.5, 0.243], ["C", 0.5, 0.8333, 0.243], ["C", 0.5, 0.3333, 0.243], ["C", 0.6667, 0.6667, 0.243], ["C", 0.8333, 0.0, 0.243], ["C", 0.6667, 0.1667, 0.243], ["C", 0.8333, 0.5, 0.243], ["C", 0.0, 0.8333, 0.243], ["C", 0.0, 0.3333, 0.243], ["H", 0.1667, 0.6667, 0.2672], ["H", 0.3333, 0.0, 0.2672], ["H", 0.1667, 0.1667, 0.2672], ["H", 0.3333, 0.5, 0.2672], ["H", 0.5, 0.8333, 0.2672], ["H", 0.5, 0.3333, 0.2672], ["H", 0.6667, 0.6667, 0.2672], ["H", 0.8333, 0.0, 0.2672], ["H", 0.6667, 0.1667, 0.2672], ["H", 0.8333, 0.5, 0.2672], ["H", 0.0, 0.8333, 0.2672], ["H", 0.0, 0.3333, 0.2672], ["O", 0.1596, 0.3419, 0.6578], ["O", 0.9117, 0.5586, 0.7089], ["O", 0.389, 0.1443, 0.7178], ["Tm", 0.6358, 0.4884, 0.9338], ["Tm", 0.8196, 0.0027, 0.6874], ["Tm", 0.4676, 0.624, 0.6884], ["Tm", 0.9793, 0.3333, 0.9382], ["O", 0.9966, 0.8873, 0.9149], ["O", 0.574, 0.3095, 0.9017], ["O", 0.1202, 0.3891, 0.7745], ["O", 0.818, 0.6622, 0.9626], ["O", 0.8456, 0.7621, 0.8449], ["O", 0.5924, 0.7517, 0.8459], ["O", 0.4082, 0.0264, 0.9122], ["O", 0.2256, 0.209, 0.7638], ["O", 0.6265, 0.9682, 0.7928], ["Tm", 0.1863, 0.2109, 0.6864], ["Ta", 0.6685, 0.6726, 0.8711], ["O", 0.9933, 0.5159, 0.9619], ["O", 0.334, 0.651, 0.9619], ["O", 0.7925, 0.1396, 0.8391], ["Tm", 0.7818, 0.9208, 0.8213], ["O", 0.6644, 0.3391, 0.9633], ["Tm", 0.9792, 0.4589, 0.8048], ["O", 0.7195, 0.8105, 0.9033], ["Ta", 0.3773, 0.9553, 0.8691], ["Tm", 0.5302, 0.3423, 0.6927], ["O", 0.4967, 0.1313, 0.7825], ["Tm", 0.5323, 0.0757, 0.7364], ["O", 0.5223, 0.1056, 0.8453], ["Tm", 0.6897, 0.5437, 0.803], ["O", 0.9264, 0.0569, 0.7817], ["O", 0.9773, 0.5391, 0.8508], ["O", 0.2591, 0.2606, 0.9077], ["Tm", 0.1182, 0.6777, 0.7349], ["O", 0.4588, 0.6651, 0.738], ["Tm", 0.9287, 0.2174, 0.7474], ["O", 0.3368, 0.1683, 0.6599], ["O", 0.7339, 0.3675, 0.8192], ["Tm", 0.0352, 0.9766, 0.7525], ["O", 0.3525, 0.3979, 0.7098], ["O", 0.8229, 0.2904, 0.9008], ["Ta", 0.6675, 0.1509, 0.8101], ["O", 0.1748, 0.0011, 0.7971], ["Tm", 0.6519, 0.8358, 0.7541], ["Tm", 0.1844, 0.6093, 0.8678], ["Ta", 0.8592, 0.9339, 0.9322], ["O", 0.6569, 0.8199, 0.6619], ["O", 0.7335, 0.7498, 0.787], ["Tm", 0.3478, 0.8192, 0.9336], ["O", 0.0472, 0.8254, 0.722], ["O", 0.3434, 0.1736, 0.9637], ["O", 0.4981, 0.0059, 0.6609], ["O", 0.1071, 0.387, 0.8378], ["Tm", 0.2182, 0.0608, 0.9263], ["O", 0.9844, 0.4939, 0.6568], ["O", 0.9238, 0.1123, 0.9145], ["O", 0.6853, 0.3516, 0.6586], ["O", 0.0232, 0.6304, 0.7771], ["Tm", 0.1054, 0.2273, 0.8086], ["O", 0.3381, 0.8644, 0.7265], ["Tm", 0.6243, 0.1733, 0.9314], ["O", 0.8068, 0.17, 0.9639], ["Tm", 0.3179, 0.4604, 0.9301], ["Tm", 0.4084, 0.3052, 0.8731], ["O", 0.2325, 0.8214, 0.8432], ["O", 0.1751, 0.8421, 0.9612], ["O", 0.0186, 0.1146, 0.7192], ["O", 0.2534, 0.047, 0.8727], ["Ta", 0.8586, 0.3681, 0.6873], ["O", 0.8357, 0.684, 0.6589], ["O", 0.4866, 0.4986, 0.964], ["O", 0.0016, 0.0149, 0.6607], ["Ta", 0.356, 0.1902, 0.7895], ["Tm", 0.9859, 0.6875, 0.9299], ["O", 0.1437, 0.82, 0.6585], ["O", 0.3364, 0.6655, 0.6604], ["O", 0.0092, 0.0114, 0.9645], ["O", 0.6066, 0.4871, 0.8482], ["O", 0.0001, 0.0685, 0.8447], ["Tm", 0.7664, 0.415, 0.8693], ["O", 0.1559, 0.336, 0.9638], ["O", 0.1383, 0.4431, 0.902], ["O", 0.5033, 0.9939, 0.9636], ["Tm", 0.0807, 0.9105, 0.842], ["O", 0.7033, 0.8587, 0.9628], ["O", 0.4187, 0.8142, 0.8852], ["Tm", 0.3382, 0.4505, 0.754], ["O", 0.8125, 0.8401, 0.7213], ["O", 0.7139, 0.0335, 0.7279], ["Ta", 0.8499, 0.6954, 0.7009], ["O", 0.6895, 0.2789, 0.7136], ["O", 0.834, 0.1908, 0.6615], ["Tm", 0.3122, 0.9597, 0.6854], ["O", 0.3182, 0.2542, 0.826], ["O", 0.7984, 0.5918, 0.899], ["O", 0.1638, 0.7336, 0.9036], ["O", 0.5024, 0.4878, 0.6582], ["O", 0.8094, 0.259, 0.7801], ["O", 0.0002, 0.3761, 0.7132], ["Tm", 0.9724, 0.2328, 0.8722], ["O", 0.661, 0.5622, 0.7116], ["O", 0.4905, 0.402, 0.7798], ["O", 0.502, 0.5286, 0.8981]]}, "structure_after_r2scan": {"lattice_angstrom": [[9.228, 5.328, 0.0], [-9.228, 5.328, 0.0], [0.0, 0.0, 44.05]], "sites_fractional": [["Si", 0.9991, 0.5, 0.6201], ["Si", 0.1606, 0.8286, 0.6221], ["Si", 0.002, 0.0026, 0.6224], ["Si", 0.1666, 0.3381, 0.6208], ["Si", 0.3327, 0.6657, 0.6236], ["Si", 0.3346, 0.1646, 0.6225], ["Si", 0.4994, 0.4953, 0.6214], ["Si", 0.6616, 0.8284, 0.6233], ["Si", 0.4984, 0.999, 0.6243], ["Si", 0.6701, 0.3361, 0.6214], ["Si", 0.8335, 0.6689, 0.6209], ["Si", 0.833, 0.1699, 0.6222], ["C", 0.1669, 0.6657, 0.6079], ["C", 0.3314, 0.9974, 0.6087], ["C", 0.1687, 0.1684, 0.6083], ["C", 0.3354, 0.5016, 0.6075], ["C", 0.4994, 0.8337, 0.6089], ["C", 0.5005, 0.3301, 0.6078], ["C", 0.6653, 0.6656, 0.608], ["C", 0.8311, 0.9995, 0.6098], ["C", 0.6656, 0.1663, 0.6086], ["C", 0.8335, 0.5029, 0.607], ["C", 0.9985, 0.8352, 0.6075], ["C", 0.9978, 0.3325, 0.6068], ["Si", 0.1672, 0.6666, 0.5651], ["Si", 0.3331, 0.9994, 0.5655], ["Si", 0.1674, 0.1668, 0.5652], ["Si", 0.3339, 0.5007, 0.565], ["Si", 0.4998, 0.8334, 0.5657], ["Si", 0.4998, 0.3323, 0.5649], ["Si", 0.6661, 0.6666, 0.565], ["Si", 0.8325, 0.9997, 0.5656], ["Si", 0.6661, 0.1661, 0.5654], ["Si", 0.8332, 0.5007, 0.5645], ["Si", 0.9998, 0.8339, 0.5649], ["Si", 0.9993, 0.3329, 0.5645], ["C", 0.1667, 0.5, 0.5508], ["C", 0.3333, 0.8333, 0.5508], ["C", 0.1667, 1.0, 0.5508], ["C", 0.3333, 0.3333, 0.5508], ["C", 0.5, 0.6667, 0.5508], ["C", 0.5, 0.1667, 0.5508], ["C", 0.6667, 0.5, 0.5508], ["C", 0.8333, 0.8333, 0.5508], ["C", 0.6667, 1.0, 0.5508], ["C", 0.8333, 0.3333, 0.5508], ["C", 0.0, 0.6667, 0.5508], ["C", 0.0, 0.1667, 0.5508], ["Si", 0.1667, 0.5, 0.5078], ["Si", 0.3333, 0.8333, 0.5078], ["Si", 0.1667, 1.0, 0.5078], ["Si", 0.3333, 0.3333, 0.5078], ["Si", 0.5, 0.6667, 0.5078], ["Si", 0.5, 0.1667, 0.5078], ["Si", 0.6667, 0.5, 0.5078], ["Si", 0.8333, 0.8333, 0.5078], ["Si", 0.6667, 1.0, 0.5078], ["Si", 0.8333, 0.3333, 0.5078], ["Si", 0.0, 0.6667, 0.5078], ["Si", 0.0, 0.1667, 0.5078], ["C", 0.1667, 0.6667, 0.4935], ["C", 0.3333, 0.0, 0.4935], ["C", 0.1667, 0.1667, 0.4935], ["C", 0.3333, 0.5, 0.4935], ["C", 0.5, 0.8333, 0.4935], ["C", 0.5, 0.3333, 0.4935], ["C", 0.6667, 0.6667, 0.4935], ["C", 0.8333, 0.0, 0.4935], ["C", 0.6667, 0.1667, 0.4935], ["C", 0.8333, 0.5, 0.4935], ["C", 0.0, 0.8333, 0.4935], ["C", 0.0, 0.3333, 0.4935], ["Si", 0.1667, 0.6667, 0.4506], ["Si", 0.3333, 0.0, 0.4506], ["Si", 0.1667, 0.1667, 0.4506], ["Si", 0.3333, 0.5, 0.4506], ["Si", 0.5, 0.8333, 0.4506], ["Si", 0.5, 0.3333, 0.4506], ["Si", 0.6667, 0.6667, 0.4506], ["Si", 0.8333, 0.0, 0.4506], ["Si", 0.6667, 0.1667, 0.4506], ["Si", 0.8333, 0.5, 0.4506], ["Si", 0.0, 0.8333, 0.4506], ["Si", 0.0, 0.3333, 0.4506], ["C", 1.0, 0.5, 0.4365], ["C", 0.1667, 0.8333, 0.4365], ["C", 0.0, 0.0, 0.4365], ["C", 0.1667, 0.3333, 0.4365], ["C", 0.3333, 0.6667, 0.4365], ["C", 0.3333, 0.1667, 0.4365], ["C", 0.5, 0.5, 0.4365], ["C", 0.6667, 0.8333, 0.4365], ["C", 0.5, 1.0, 0.4365], ["C", 0.6667, 0.3333, 0.4365], ["C", 0.8333, 0.6667, 0.4365], ["C", 0.8333, 0.1667, 0.4365], ["Si", 1.0, 0.5, 0.3935], ["Si", 0.1667, 0.8333, 0.3935], ["Si", 0.0, 0.0, 0.3935], ["Si", 0.1667, 0.3333, 0.3935], ["Si", 0.3333, 0.6667, 0.3935], ["Si", 0.3333, 0.1667, 0.3935], ["Si", 0.5, 0.5, 0.3935], ["Si", 0.6667, 0.8333, 0.3935], ["Si", 0.5, 1.0, 0.3935], ["Si", 0.6667, 0.3333, 0.3935], ["Si", 0.8333, 0.6667, 0.3935], ["Si", 0.8333, 0.1667, 0.3935], ["C", 0.1667, 0.6667, 0.3792], ["C", 0.3333, 0.0, 0.3792], ["C", 0.1667, 0.1667, 0.3792], ["C", 0.3333, 0.5, 0.3792], ["C", 0.5, 0.8333, 0.3792], ["C", 0.5, 0.3333, 0.3792], ["C", 0.6667, 0.6667, 0.3792], ["C", 0.8333, 0.0, 0.3792], ["C", 0.6667, 0.1667, 0.3792], ["C", 0.8333, 0.5, 0.3792], ["C", 0.0, 0.8333, 0.3792], ["C", 0.0, 0.3333, 0.3792], ["H", 0.1667, 0.6667, 0.3549], ["H", 0.3333, 0.0, 0.3549], ["H", 0.1667, 0.1667, 0.3549], ["H", 0.3333, 0.5, 0.3549], ["H", 0.5, 0.8333, 0.3549], ["H", 0.5, 0.3333, 0.3549], ["H", 0.6667, 0.6667, 0.3549], ["H", 0.8333, 0.0, 0.3549], ["H", 0.6667, 0.1667, 0.3549], ["H", 0.8333, 0.5, 0.3549], ["H", 0.0, 0.8333, 0.3549], ["H", 0.0, 0.3333, 0.3549], ["Si", 0.9997, 0.5041, 0.9996], ["Si", 0.1709, 0.8359, 0.9989], ["Si", 0.0025, 0.0023, 0.0015], ["Si", 0.165, 0.3299, 0.0007], ["Si", 0.3336, 0.6587, 0.9994], ["Si", 0.3354, 0.1682, 0.9989], ["Si", 0.4984, 0.4989, 0.0005], ["Si", 0.6716, 0.8364, 0.9998], ["Si", 0.5001, 0.9974, 0.0008], ["Si", 0.6659, 0.334, 0.0005], ["Si", 0.8318, 0.6674, 0.9996], ["Si", 0.8267, 0.1647, 0.0009], ["C", 0.1692, 0.6677, 0.0132], ["C", 0.3342, 0.0007, 0.0139], ["C", 0.1687, 0.1668, 0.0146], ["C", 0.3317, 0.4958, 0.0148], ["C", 0.5003, 0.8296, 0.0136], ["C", 0.5003, 0.3338, 0.0143], ["C", 0.6663, 0.6671, 0.0139], ["C", 0.835, 0.0023, 0.0149], ["C", 0.6634, 0.1665, 0.015], ["C", 0.8331, 0.5015, 0.014], ["C", 0.0013, 0.8327, 0.0135], ["C", 0.9981, 0.3342, 0.0133], ["Si", 0.1673, 0.667, 0.0566], ["Si", 0.3332, 0.0001, 0.0568], ["Si", 0.1674, 0.1668, 0.0572], ["Si", 0.333, 0.4992, 0.0574], ["Si", 0.4999, 0.8321, 0.0568], ["Si", 0.4998, 0.3331, 0.0571], ["Si", 0.6665, 0.6667, 0.0569], ["Si", 0.8335, 0.0004, 0.0574], ["Si", 0.6657, 0.1667, 0.0575], ["Si", 0.8332, 0.5003, 0.057], ["Si", 0.0004, 0.8328, 0.0568], ["Si", 0.9995, 0.3336, 0.0568], ["C", 0.1667, 0.5, 0.0713], ["C", 0.3333, 0.8333, 0.0713], ["C", 0.1667, 1.0, 0.0713], ["C", 0.3333, 0.3333, 0.0713], ["C", 0.5, 0.6667, 0.0713], ["C", 0.5, 0.1667, 0.0713], ["C", 0.6667, 0.5, 0.0713], ["C", 0.8333, 0.8333, 0.0713], ["C", 0.6667, 1.0, 0.0713], ["C", 0.8333, 0.3333, 0.0713], ["C", 0.0, 0.6667, 0.0713], ["C", 0.0, 0.1667, 0.0713], ["Si", 0.1667, 0.5, 0.1143], ["Si", 0.3333, 0.8333, 0.1143], ["Si", 0.1667, 1.0, 0.1143], ["Si", 0.3333, 0.3333, 0.1143], ["Si", 0.5, 0.6667, 0.1143], ["Si", 0.5, 0.1667, 0.1143], ["Si", 0.6667, 0.5, 0.1143], ["Si", 0.8333, 0.8333, 0.1143], ["Si", 0.6667, 1.0, 0.1143], ["Si", 0.8333, 0.3333, 0.1143], ["Si", 0.0, 0.6667, 0.1143], ["Si", 0.0, 0.1667, 0.1143], ["C", 0.1667, 0.6667, 0.1286], ["C", 0.3333, 0.0, 0.1286], ["C", 0.1667, 0.1667, 0.1286], ["C", 0.3333, 0.5, 0.1286], ["C", 0.5, 0.8333, 0.1286], ["C", 0.5, 0.3333, 0.1286], ["C", 0.6667, 0.6667, 0.1286], ["C", 0.8333, 0.0, 0.1286], ["C", 0.6667, 0.1667, 0.1286], ["C", 0.8333, 0.5, 0.1286], ["C", 0.0, 0.8333, 0.1286], ["C", 0.0, 0.3333, 0.1286], ["Si", 0.1667, 0.6667, 0.1715], ["Si", 0.3333, 0.0, 0.1715], ["Si", 0.1667, 0.1667, 0.1715], ["Si", 0.3333, 0.5, 0.1715], ["Si", 0.5, 0.8333, 0.1715], ["Si", 0.5, 0.3333, 0.1715], ["Si", 0.6667, 0.6667, 0.1715], ["Si", 0.8333, 0.0, 0.1715], ["Si", 0.6667, 0.1667, 0.1715], ["Si", 0.8333, 0.5, 0.1715], ["Si", 0.0, 0.8333, 0.1715], ["Si", 0.0, 0.3333, 0.1715], ["C", 1.0, 0.5, 0.1856], ["C", 0.1667, 0.8333, 0.1856], ["C", 0.0, 0.0, 0.1856], ["C", 0.1667, 0.3333, 0.1856], ["C", 0.3333, 0.6667, 0.1856], ["C", 0.3333, 0.1667, 0.1856], ["C", 0.5, 0.5, 0.1856], ["C", 0.6667, 0.8333, 0.1856], ["C", 0.5, 1.0, 0.1856], ["C", 0.6667, 0.3333, 0.1856], ["C", 0.8333, 0.6667, 0.1856], ["C", 0.8333, 0.1667, 0.1856], ["Si", 1.0, 0.5, 0.2286], ["Si", 0.1667, 0.8333, 0.2286], ["Si", 0.0, 0.0, 0.2286], ["Si", 0.1667, 0.3333, 0.2286], ["Si", 0.3333, 0.6667, 0.2286], ["Si", 0.3333, 0.1667, 0.2286], ["Si", 0.5, 0.5, 0.2286], ["Si", 0.6667, 0.8333, 0.2286], ["Si", 0.5, 1.0, 0.2286], ["Si", 0.6667, 0.3333, 0.2286], ["Si", 0.8333, 0.6667, 0.2286], ["Si", 0.8333, 0.1667, 0.2286], ["C", 0.1667, 0.6667, 0.243], ["C", 0.3333, 0.0, 0.243], ["C", 0.1667, 0.1667, 0.243], ["C", 0.3333, 0.5, 0.243], ["C", 0.5, 0.8333, 0.243], ["C", 0.5, 0.3333, 0.243], ["C", 0.6667, 0.6667, 0.243], ["C", 0.8333, 0.0, 0.243], ["C", 0.6667, 0.1667, 0.243], ["C", 0.8333, 0.5, 0.243], ["C", 0.0, 0.8333, 0.243], ["C", 0.0, 0.3333, 0.243], ["H", 0.1667, 0.6667, 0.2672], ["H", 0.3333, 0.0, 0.2672], ["H", 0.1667, 0.1667, 0.2672], ["H", 0.3333, 0.5, 0.2672], ["H", 0.5, 0.8333, 0.2672], ["H", 0.5, 0.3333, 0.2672], ["H", 0.6667, 0.6667, 0.2672], ["H", 0.8333, 0.0, 0.2672], ["H", 0.6667, 0.1667, 0.2672], ["H", 0.8333, 0.5, 0.2672], ["H", 0.0, 0.8333, 0.2672], ["H", 0.0, 0.3333, 0.2672], ["O", 0.1617, 0.3469, 0.6571], ["O", 0.9197, 0.5434, 0.7098], ["O", 0.3924, 0.1269, 0.7227], ["Tm", 0.6463, 0.4923, 0.9325], ["Tm", 0.8261, 0.992, 0.6869], ["Tm", 0.4732, 0.6228, 0.6877], ["Tm", 0.981, 0.328, 0.9392], ["O", 0.007, 0.8805, 0.915], ["O", 0.5794, 0.3002, 0.9011], ["O", 0.1367, 0.3908, 0.7741], ["O", 0.8269, 0.6672, 0.9618], ["O", 0.8746, 0.7604, 0.8465], ["O", 0.6282, 0.7602, 0.8481], ["O", 0.4199, 0.0151, 0.9117], ["O", 0.2426, 0.2097, 0.7636], ["O", 0.6516, 0.9503, 0.7943], ["Tm", 0.1877, 0.2138, 0.6848], ["Ta", 0.6927, 0.6586, 0.8698], ["O", 0.9965, 0.512, 0.9618], ["O", 0.3325, 0.6381, 0.9621], ["O", 0.8411, 0.1426, 0.837], ["Tm", 0.816, 0.915, 0.8222], ["O", 0.6662, 0.3388, 0.9629], ["Tm", 0.9879, 0.4326, 0.8072], ["O", 0.7182, 0.7542, 0.9086], ["Ta", 0.3982, 0.9382, 0.8698], ["Tm", 0.5299, 0.3264, 0.6935], ["O", 0.5182, 0.113, 0.7833], ["Tm", 0.5423, 0.0545, 0.7371], ["O", 0.557, 0.0813, 0.8478], ["Tm", 0.7379, 0.5335, 0.7985], ["O", 0.9513, 0.0489, 0.7812], ["O", 0.9937, 0.5277, 0.8506], ["O", 0.2387, 0.2385, 0.9009], ["Tm", 0.1102, 0.6557, 0.7391], ["O", 0.4841, 0.6627, 0.7381], ["Tm", 0.9453, 0.2069, 0.7476], ["O", 0.3387, 0.1637, 0.661], ["O", 0.7502, 0.344, 0.8208], ["Tm", 0.064, 0.9761, 0.7518], ["O", 0.3606, 0.3932, 0.7098], ["O", 0.8306, 0.2813, 0.903], ["Ta", 0.6913, 0.1323, 0.8116], ["O", 0.2002, 0.9897, 0.7932], ["Tm", 0.6792, 0.8261, 0.7554], ["Tm", 0.1995, 0.5972, 0.8684], ["Ta", 0.8565, 0.9101, 0.9332], ["O", 0.6574, 0.8163, 0.6613], ["O", 0.7681, 0.7418, 0.7872], ["Tm", 0.3553, 0.8101, 0.9348], ["O", 0.0556, 0.8075, 0.7229], ["O", 0.3377, 0.1718, 0.9621], ["O", 0.4912, 0.9998, 0.6614], ["O", 0.142, 0.3829, 0.8391], ["Tm", 0.2269, 0.0484, 0.9239], ["O", 0.9821, 0.4851, 0.6568], ["O", 0.9014, 0.0774, 0.9126], ["O", 0.6862, 0.3452, 0.6588], ["O", 0.9735, 0.5903, 0.7798], ["Tm", 0.1339, 0.2216, 0.808], ["O", 0.3348, 0.8381, 0.7278], ["Tm", 0.6318, 0.1687, 0.9322], ["O", 0.8072, 0.1658, 0.964], ["Tm", 0.3217, 0.4402, 0.9295], ["Tm", 0.423, 0.2978, 0.8705], ["O", 0.2603, 0.8068, 0.8416], ["O", 0.181, 0.8381, 0.9608], ["O", 0.0296, 0.1019, 0.7186], ["O", 0.2775, 0.0349, 0.8701], ["Ta", 0.8582, 0.3528, 0.6866], ["O", 0.8372, 0.678, 0.6588], ["O", 0.4932, 0.4958, 0.9632], ["O", 0.0069, 0.016, 0.6598], ["Ta", 0.3843, 0.1843, 0.7852], ["Tm", 0.9969, 0.6814, 0.9297], ["O", 0.1427, 0.818, 0.6585], ["O", 0.3398, 0.6649, 0.6604], ["O", 0.0064, 0.0048, 0.9644], ["O", 0.6311, 0.4815, 0.8455], ["O", 0.0395, 0.0609, 0.8434], ["Tm", 0.7806, 0.3959, 0.8699], ["O", 0.1589, 0.3258, 0.9633], ["O", 0.1456, 0.4332, 0.9033], ["O", 0.5035, 0.9901, 0.9639], ["Tm", 0.1109, 0.896, 0.8389], ["O", 0.6997, 0.8546, 0.9629], ["O", 0.428, 0.7923, 0.8876], ["Tm", 0.3624, 0.4484, 0.7543], ["O", 0.824, 0.828, 0.7194], ["O", 0.7282, 0.021, 0.7286], ["Ta", 0.857, 0.6809, 0.7006], ["O", 0.6878, 0.2594, 0.7128], ["O", 0.8331, 0.1798, 0.6609], ["Tm", 0.306, 0.9408, 0.6879], ["O", 0.3485, 0.2451, 0.8223], ["O", 0.815, 0.5759, 0.898], ["O", 0.1753, 0.7328, 0.9025], ["O", 0.5041, 0.4832, 0.6583], ["O", 0.8214, 0.243, 0.7794], ["O", 0.9996, 0.3512, 0.711], ["Tm", 0.0279, 0.2186, 0.8753], ["O", 0.6708, 0.5458, 0.7116], ["O", 0.5227, 0.3912, 0.7758], ["O", 0.5013, 0.5042, 0.8953]]}, "definitions": "The barrier for holes is the channel's valence edge less the insulator's, and that for electrons is the insulator's conduction edge less the channel's. By our own rule, the glass's valence edge passes over one filled level for every 20 anions, which in oxides usually puts it 0.2 to 0.7 eV under the highest, and with nitrogen can put it further. Its conduction edge passes over up to as many empty levels that are spread over fewer than ten atoms.", "run_times": ["r²SCAN and HSE06 on the channel's crystal in our DFT code (8 atoms): 8 s on 16 vCPUs (Intel Xeon).", "melt, quench and vibrations of the glass with PET-MAD, 6 runs (97 atoms): 732 to 1,465 s each on 4 vCPUs (AMD EPYC, Intel Xeon).", "r²SCAN relaxation of the glass in our DFT code, 6 runs (97 atoms): 130 to 481 s each on 16 vCPUs (AMD EPYC, Intel Xeon).", "levels of the glass in our DFT code, once with HSE06 and twice with dielectric-dependent PBE0, 6 runs (97 atoms): 181 to 296 s each on 16 vCPUs (AMD EPYC).", "melt and quench of the insulator on the channel with PET-MAD, 10 runs (272 atoms): 606 to 1,728 s each on 16 vCPUs (AMD EPYC, Intel Xeon).", "r²SCAN relaxation of the stack in our DFT code, 10 runs (368 atoms): 291 to 757 s each on 16 vCPUs (Intel Xeon)."]}